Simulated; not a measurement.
{"formula": "Sr2MgIr4Ge3", "space_group": "P-4m2", "property": "electric field gradients and quadrupole couplings", "method": {"name": "r²SCAN", "program": "dft", "known_error": "These runs use's own PAW data, which differ from the ground state's."}, "notes": ["The gradients are for atoms at rest. Vzz is the tensor's principal value of largest size. A coupling is the size of eQVzz/h, for the isotope's tabulated quadrupole moment Q (Stone, IAEA, INDC(NDS)-0833, 2021). A site's number counts its element's sites in the structure's order.", "Spin–orbit coupling is left out, which can move the gradients at and beside Ir. In our tests it moved some heavy elements' by next to nothing, and Bi's in Bi₂Se₃ by over half."], "caution": "Some of these results are doubtful; see the notes after them.", "values": {"sites": {"Sr": {"Vzz_1e21_V_per_m2": 2.05, "asymmetry": 0.67, "isotope": "87Sr", "quadrupole_coupling_size_MHz": 15.1, "highest_NQR_line_MHz": 2.43}, "Mg": {"Vzz_1e21_V_per_m2": 0.3, "asymmetry": 0.0, "isotope": "25Mg", "quadrupole_coupling_size_MHz": 1.42, "highest_NQR_line_MHz": 0.426}, "Ir1": {"Vzz_1e21_V_per_m2": 15.9, "asymmetry": 0.0, "Vzz_axis": "along c", "isotope": "191Ir", "quadrupole_coupling_size_MHz": 314, "highest_NQR_line_MHz": 157}, "Ir2": {"Vzz_1e21_V_per_m2": 15.0, "asymmetry": 0.0, "Vzz_axis": "along c", "isotope": "191Ir", "quadrupole_coupling_size_MHz": 296, "highest_NQR_line_MHz": 148}, "Ir3": {"Vzz_1e21_V_per_m2": -20.6, "asymmetry": 0.88, "Vzz_axis": "along c (towards a neighbouring Ge)", "isotope": "191Ir", "quadrupole_coupling_size_MHz": 407, "highest_NQR_line_MHz": 228}, "Ge1": {"Vzz_1e21_V_per_m2": -1.62, "asymmetry": 0.0, "isotope": "73Ge", "quadrupole_coupling_size_MHz": 7.66, "highest_NQR_line_MHz": 1.28}, "Ge2": {"Vzz_1e21_V_per_m2": -4.35, "asymmetry": 0.02, "isotope": "73Ge", "quadrupole_coupling_size_MHz": 20.6, "highest_NQR_line_MHz": 3.44}}}, "structure": {"cell": {"a": 4.229, "c": 10.598}, "sites": [["Sr", "2g", 0, 0.5, 0.253], ["Mg", "1a", 0, 0, 0], ["Ir", "1c", 0.5, 0.5, 0.5], ["Ir", "1d", 0, 0, 0.5], ["Ir", "2g", 0, 0.5, 0.8609], ["Ge", "1b", 0.5, 0.5, 0], ["Ge", "2g", 0, 0.5, 0.6233]], "relaxed_in": "r²SCAN", "starting_structure": "a calculated one from the Alexandria database"}, "ground_state": {"method": "r²SCAN", "program": "dft", "energy_above_hull_meV_per_atom": 11, "magnetic_order": "none"}, "notes_on_the_results": {"notes": ["By Löwdin's projections in the DFT code, Ir1's d orbitals hold 8.10 electrons, and dxy + dx²−y² − (dxz + dyz)/2 − dz² is −0.23, with z along the axis of Vzz; Ir2's d orbitals hold 8.11 electrons, and dxy + dx²−y² − (dxz + dyz)/2 − dz² is −0.24, with z along the axis of Vzz; Ir3's d orbitals hold 8.38 electrons, and dxy + dx²−y² − (dxz + dyz)/2 − dz² is +0.16, with z along the axis of Vzz. These counts move charge from anions to cations, so they compare only between sites with like neighbours, and to about 0.03 electron. A positive imbalance makes Vzz more positive, but uneven p orbitals, which aren't counted, often outweigh it.", "The gradient at Ir1, Ir2 and Ir3 is less sure than the known error says.", "At Sr, Mg, Ge1 and Ge2, a coarser mesh of k-points may change the gradient by up to a quarter, or by 0.04 × 10²¹ V/m² where it is small.", "Where the asymmetry is near 1, Vzz's sign and axis say little."]}, "run_times": {"this_property": ["r²SCAN single point with electric field gradients (10 atoms, 2,250 k-points): 2.1 min on 4 vCPUs (Intel Xeon).", "r²SCAN single point with electric field gradients on a coarser k-mesh as a check (10 atoms, 968 k-points): 66 s on 4 vCPUs (Intel Xeon).", "r²SCAN single point (10 atoms, 486 k-points): 34 s on 4 vCPUs (AMD EPYC).", "Together these used 15 vCPU-minutes."]}}